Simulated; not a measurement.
{"formula": "CaAg4Ga", "space_group": "F-43m", "property": "Bader charges", "method": {"name": "r²SCAN, with Bader's analysis of the density", "program": "our DFT code", "known_error": "In our tests on over 100 crystals, our DFT code's and VASP's mean charges of an element differed by 0.01 e in the median, and by about 0.3 e at most, in perchlorates, where our DFT code's match a calculation with all the electrons."}, "notes": ["A Bader charge is not an oxidation state: in a salt it's usually smaller, and in an alloy it also counts how the atoms share the space.", "Our own script averages the atoms' charges, and gives any maximum of the density on a bond between two like atoms of a non-metal or metalloid to those atoms.", "Electrons between the atoms, as in an electride, count as an atom's unless the density has a maximum there."], "structure": {"cell": {"a": 7.814}, "sites": [["Ca", "4a", 0, 0, 0], ["Ag", "16e", 0.6247, 0.6247, 0.6247], ["Ga", "4c", 0.25, 0.25, 0.25]], "relaxed_in": "r²SCAN", "starting_structure": "a calculated one from the Alexandria database"}, "values": {"mean_charges_e": {"Ca": 1.41, "Ag": -0.3, "Ga": -0.21}, "mean_basin_volumes_Å3": {"Ca": 14.1, "Ag": 20.4, "Ga": 23.7}}, "ground_state": {"method": "r²SCAN", "program": "our DFT code", "energy_above_hull_meV_per_atom": 107, "magnetic_order": "none"}, "run_times": {"this_property": ["Our DFT code, r²SCAN single point with Bader charges (6 atoms, 9×9×9 k-mesh): 21 s on 4 vCPUs (Intel Xeon)."]}}